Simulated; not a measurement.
{"formula": "Ta5Ru6Sn", "space_group": "P2/m", "property": "Bader charges", "method": {"name": "r²SCAN, with Bader's analysis of the density", "program": "our DFT code", "known_error": "In our tests on over 100 crystals, our DFT code's and VASP's mean charges of an element differed by 0.01 e in the median, and by about 0.3 e at most, in perchlorates, where our DFT code's match a calculation with all the electrons."}, "notes": ["Sites are numbered by element in the order of the structure's list, and are given only where an element's atoms differ by 0.05 e or more.", "A Bader charge is not an oxidation state: in a salt it's usually smaller, and in an alloy it also counts how the atoms share the space.", "Our own script averages the atoms' charges, and gives any maximum of the density on a bond between two like atoms of a non-metal or metalloid to those atoms.", "Electrons between the atoms, as in an electride, count as an atom's unless the density has a maximum there.", "The values leave out spin–orbit coupling."], "values": {"mean_charges_e": {"Ta": 1.23, "Ru": -1.1, "Sn": 0.41}, "charges_of_unlike_sites_e": {"Ta1": 1.34, "Ta2": 1.22, "Ta3": 1.18, "Ru1": -1.02, "Ru2": -1.13}, "mean_basin_volumes_Å3": {"Ta": 13.5, "Ru": 17.8, "Sn": 15.3}}, "structure": {"cell": {"a": 4.53, "b": 6.099, "c": 7.065, "beta": 103.75}, "sites": [["Ta", "1a", 0, 0, 0], ["Ta", "2m", 0.3538, 0, 0.6574], ["Ta", "2n", 0.3529, 0.5, 0.6585], ["Ru", "2j", 0.5, 0.2453, 0], ["Ru", "4o", 0.13, 0.2477, 0.3216], ["Sn", "1b", 0, 0.5, 0]], "relaxed_in": "r²SCAN", "starting_structure": "a calculated one from the Alexandria database"}, "ground_state": {"method": "r²SCAN", "program": "our DFT code", "energy_above_hull_meV_per_atom": 42, "magnetic_order": "none"}, "run_times": {"this_property": ["Our DFT code, r²SCAN single point with Bader charges (12 atoms, 504 k-points): 27 s on 16 vCPUs (AMD EPYC)."]}}